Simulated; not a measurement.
{"formula": "FeNi6Sb", "space_group": "P4/mmm", "property": "relaxed structure and formation energy", "method": {"name": "r²SCAN", "program": "dft", "known_error": "On magnetic metals in our tests, it missed measured formation enthalpies by 0.08 eV per atom and volumes by 2% on average. Its competing phases and elements may have used any of our builds. Put on one zero, their energies agreed within 0.13 meV per atom in nine of ten, but about one magnetic run in fifty ended in another state."}, "notes": ["A learned potential took the relaxation's first steps, and DFT finished it. No distortion of lower symmetry was looked for, except any that an order of spins or orbitals brings, so the crystal may be unstable against one.", "The values with spin–orbit coupling rest on a further run, with no atom moved and the spins started along c. All the others leave it out.", "The hull is built from a list of measured and predicted phases of these elements, in the same method. Most of those were relaxed by a learned potential and then loosely by DFT, which in a few left the potential's cell as it was.", "In our tests the cohesive energies of 22 transition metals missed by 0.4 eV per atom on average, and a compound carries its elements' errors in proportion.", "The states at the Fermi level are averaged over about 0.1 eV.", "A label such as Ni1 counts that element's sites, in the structure's order.", "Our list of phases has no other structure of this formula, so none was compared.", "r²SCAN puts the magnetic metals Cr, Fe and Co too low in energy beside many of their compounds, so one that has been made can seem unstable, most of all where that element is among its competing phases. In our tests, the formation energies of CoSb, Co₂P, Zr₂Co, HfCo₂, FeGe, FeSi and Cr₃Si lay about 0.1 to 0.2 eV per atom above measured ones, but those of Pt's alloys with Cr or Fe (CrPt₃, FePt, FePt₃ and Fe₃Pt) lay about as far below.", "r²SCAN can give a metal moments that are too large, or that the real one lacks, and can choose the wrong order."], "caution": "Some of these results are doubtful; see the notes after them.", "values": {"formation_energy_eV_per_atom": -0.094, "energy_above_hull_meV_per_atom": 36, "cohesive_energy_eV_per_atom": 4.48, "band_gap_eV": 0.0, "states_at_fermi_level_per_eV_per_atom": 0.75, "unenhanced_sommerfeld_coefficient_mJ_per_K2_per_mol_of_atoms": 1.77, "density_g_per_cm3": 9.35, "volume_Å3_per_atom": 11.76, "magnetic_order": "antiferromagnetic", "kind_of_order_is_decided_in_this_method": false, "net_moment_μB_per_formula_unit": 0.0, "formation_energy_with_spin_orbit_eV_per_atom": -0.092, "band_gap_with_spin_orbit_eV": 0.0, "states_at_fermi_level_with_spin_orbit_per_eV_per_atom": 0.75, "dimensions_of_bonding": 3, "is_polar": false, "nearest_neighbours_Å": {"Fe–Ni": 2.47, "Ni–Ni": 2.47, "Ni–Sb": 2.56}, "neighbours": {"Fe": "12 Ni (8 at 2.47 and 4 at 2.56 Å) [cuboctahedron]", "Ni1": "8 Ni at 2.47 Å and 4 Fe at 2.56 Å [cuboctahedron]", "Ni2": "4 Sb at 2.56 Å and 8 Ni at 2.63 Å [cuboctahedron]", "Ni3": "2 Fe at 2.47 Å, 8 Ni (2 at 2.47, 4 at 2.56 and 2 at 2.63 Å) and 2 Sb at 2.63 Å [cuboctahedron]", "Sb": "12 Ni (4 at 2.56 and 8 at 2.63 Å) [cuboctahedron]"}, "shortest_distances_of_other_pairs_Å": {"Fe–Sb": 3.58, "Fe–Fe": 3.62, "Sb–Sb": 3.62}, "lowest_mixture_of_other_formulas": [{"formula": "FeNi8", "space_group": "I4/mmm", "share_of_atoms": 0.45, "formation_energy_eV_per_atom": -0.06, "structure_is_from": "Alexandria"}, {"formula": "FeNi3", "space_group": "Pm-3m", "share_of_atoms": 0.3, "formation_energy_eV_per_atom": -0.13, "structure_is_from": "the Materials Project"}, {"formula": "NiSb", "space_group": "P6_3/mmc", "share_of_atoms": 0.25, "formation_energy_eV_per_atom": -0.255, "structure_is_from": "the Materials Project"}], "energy_above_that_mixture_meV_per_atom": 36}, "structure": {"cell": {"a": 3.622, "c": 7.168}, "sites": [["Fe", "1a", 0, 0, 0], ["Ni", "1c", 0.5, 0.5, 0], ["Ni", "1d", 0.5, 0.5, 0.5], ["Ni", "4i", 0, 0.5, 0.2342], ["Sb", "1b", 0, 0, 0.5]], "relaxed_in": "r²SCAN", "before_relaxation": {"source": "a calculated one from the Alexandria database", "space_group": "P4/mmm", "cell": {"a": 3.657, "c": 7.224}, "sites": [["Fe", "1a", 0, 0, 0], ["Ni", "1c", 0.5, 0.5, 0], ["Ni", "1d", 0.5, 0.5, 0.5], ["Ni", "4i", 0, 0.5, 0.2348], ["Sb", "1b", 0, 0, 0.5]]}}, "notes_on_the_results": {"notes": ["The formation energy is relative to ferromagnetic bcc Fe, ferromagnetic fcc Ni and rhombohedral Sb.", "The relaxed crystal is itself among the listed phases, one from Alexandria.", "The magnetic order is undecided, since the lowest states are too close to rank with confidence."]}, "run_times": {"relaxation_and_ground_state": ["The learned potential PET-OMat, first guess at the structure, which DFT may not use (8 atoms): 11 s on 4 vCPUs (AMD EPYC).", "r²SCAN single point, 11 runs: from 8 s (8 atoms, 384 k-points, light settings) to 30 s (8 atoms, 968 k-points, spin-polarised) on 4 vCPUs (AMD EPYC), summing to 3.0 min.", "r²SCAN single point, 5 runs (spin-polarised): from 11 s (16 atoms, 192 k-points, light settings) to 38 s (16 atoms, 512 k-points) on 16 vCPUs (AMD EPYC), summing to 1.9 min.", "r²SCAN relaxation, 2 runs (spin-polarised): 12 s (8 atoms, 384 k-points, 5 steps) and 28 s (16 atoms, 200 k-points, 6 steps) on 16 vCPUs (AMD EPYC).", "r²SCAN single point with band energies (16 atoms, 484 k-points, bands at 141 k-points, spin-polarised): 42 s on 16 vCPUs (AMD EPYC).", "r²SCAN single point with density of states (16 atoms, 98 k-points, 784-point k-mesh for the density of states, spin-polarised): 21 s on 16 vCPUs (AMD EPYC).", "r²SCAN+SOC single point with density of states (16 atoms, 98 k-points, 784-point k-mesh for the density of states): 91 s on 16 vCPUs (AMD EPYC).", "Together these used 94 vCPU-minutes."]}}